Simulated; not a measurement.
{"material": "amorphous SiO₂/largely crystalline HfO₂ with an oxide layer of 75% Ho and 25% Gd", "family": "dipole layers between amorphous silica and largely crystalline hafnia", "design": {"dopant": "Ho", "codopant": "Gd", "share": 25}, "added_cations_1e14_per_cm2": {"Gd": 1.81, "Ho": 5.44}, "method": "Learned potentials made this structure. NEP89 quenched the two films, and PET-MAD relaxed them, and then, with every mass set to 25 u, melted the middle of the stack at 5000 K, held it at 3200 K for 4.5 ps, cooled it to 1400 K in 9 ps and then to 100 K, and relaxed it. r²SCAN in VASP at 420 eV (PAW, Γ point, dipole correction) then relaxed it for up to 12 steps, towards 0.12 eV/Å. Atoms tagged 0 stayed where the potentials put them, and those tagged 2 moved as one body. A threshold shift is the vacuum step of a blank, which is the same stack with a layer of HfO₂, less this stack's. The learned potential is poor for open 4f shells, so it melted Y in place of Gd, and only the DFT relaxation tells the two apart. There Gd is trivalent, with its 4f electrons held in the core, so their levels are left out of the gap. The learned potential is poor for open 4f shells, so it melted Y in place of Ho, and only the DFT relaxation tells the two apart. There Ho is trivalent, with its 4f electrons held in the core, so their levels are left out of the gap. Our DFT code has no PAW file of Eu, Gd or Yb with 4f in the core, so VASP calculated these cells. The undoped ones are our DFT code's.", "check_against_measurements": "This method missed its check: for six elements, differences between mean shifts were 0.32 V off, where 0.25 was allowed and predicting no change gives 0.44. That supports a large change's direction, and not its size. The other quantities are unchecked. Measured with Gd alone, in other stacks: about −0.35 V from a cap of unknown dose, though +0.11 V without the gate's silicon overlayer (Caraveo-Frescas et al., Applied Physics Letters, 2012). No measured shift was compared for Ho.", "limits": "There is no silicon channel, gate metal or fixed charge, and the layer was put at the interface by hand. The potentials have no explicit long-range electrostatics. PET-MAD's energies favour large dipoles more than r²SCAN's do, so it probably exaggerates differences between layers. The slab's free faces can set its gap. The melt's height is fixed by an assumed volume for each oxide, which the added thickness mostly repeats.", "note": "This is one small glass. Its step scatters from glass to glass by 0.6 to 1.2 V, depending on the layer, so only the mean of many is a prediction. A state's shares are of its weight inside VASP's PAW spheres, and another division would give other shares.", "caution": "Some of these results are doubtful; see the notes after them.", "zero_of_the_shifts": "The blank only adds HfO₂ to HfO₂, which should shift nothing, yet its vacuum step lies 0.26 ± 0.05 V from that of the stack with no layer, for an unknown cause. So the zero of these shifts is unsure by about that much, and those from the blank were mostly more negative than the measured ones. This layer's mean shift is negative from the blank and positive from the stack with no layer, so the calculation doesn't show which way it moves a threshold.", "threshold_shift_of_all_cells_V": {"mean": -0.245, "standard_error": 0.076, "cells": 127, "mean_from_the_stack_with_no_layer": 0.015}, "r2SCAN": {"vacuum_step_hafnia_less_silica_eV": -1.587, "slab_gap_eV": 4.319, "highest_filled_state_shares": {"Si": 0.0, "O": 0.93, "Hf": 0.0, "Gd": 0.01, "Ho": 0.05}, "lowest_empty_state_shares": {"Si": 0.0, "O": 0.14, "Hf": 0.86, "Gd": 0.0, "Ho": 0.0}, "threshold_shift_V": -0.029, "largest_force_left_eV_per_angstrom": 0.476, "dopants": {"Gd": {"effective_coordination_number": 5.22, "oxygen_bond_angstrom": 2.284, "share_of_its_oxygens_on_Si": 0.7, "share_of_its_oxygens_on_Hf": 0.2}, "Ho": {"effective_coordination_number": 5.42, "oxygen_bond_angstrom": 2.25, "share_of_its_oxygens_on_Si": 0.46, "share_of_its_oxygens_on_Hf": 0.57}}, "Si_O_Si_bridges": 40, "oxygens_on_one_Si": 16, "O_O_bonds": 0}, "structure_from_the_learned_potentials": {"cell_angstrom": [10.5, 10.5, 29.0], "elements": "Si O Si O O O O O O Si O O O O Si Si O Si O Si O O O O Si O Si Si O O Si O O Si Si Si O O O Si O Si O O O Si Si Si Si O O O O O O O O O O O Si Si O O Si O O Si O O O O Hf O O O O O O O O O O O Hf Hf Hf O Hf O O O O O Hf Hf O O Hf O Hf O O O Hf O O O O Hf Hf O O Hf O O O O Hf Hf O O Hf Hf O O Hf O O Hf O O O Hf Hf O O O Hf O Hf O Hf O O O Gd O O O O Ho O Ho O Ho Gd O Ho O Ho Ho O O", "tags": "11101010110010101110000110000110000010011010110111100110111000100001110011112122211211121222111221212222121122212221211121121112211112211221222211111111111111111111", "positions_angstrom": [[5.15, 7.987, 11.778], [10.422, 0.812, 10.032], [2.255, 8.78, 11.343], [9.895, 1.526, 6.071], [6.028, 0.891, 10.839], [2.95, 8.216, 5.349], [5.136, 6.497, 12.388], [3.954, 6.67, 8.774], [9.443, 9.736, 11.86], [0.052, 0.385, 11.593], [7.539, 0.433, 5.303], [5.524, 9.154, 5.274], [1.313, 7.495, 11.609], [8.316, 4.594, 7.715], [8.921, 8.772, 10.653], [4.426, 3.384, 8.597], [3.769, 3.48, 13.54], [7.246, 4.366, 8.9], [1.91, 2.433, 10.353], [0.412, 2.685, 6.614], [1.203, 8.597, 7.26], [1.874, 0.763, 8.238], [1.94, 2.366, 6.198], [7.485, 5.628, 9.885], [8.392, 5.916, 11.202], [10.326, 4.081, 6.049], [7.068, 9.426, 5.744], [8.041, 10.284, 8.344], [0.317, 2.795, 8.243], [5.289, 8.316, 10.192], [3.876, 2.24, 14.674], [9.375, 7.399, 7.294], [2.1, 6.208, 6.843], [9.219, 7.242, 5.677], [4.06, 9.236, 6.004], [2.875, 1.327, 7.048], [10.402, 1.702, 12.495], [3.12, 4.274, 8.268], [8.546, 5.795, 5.352], [8.229, 1.078, 15.801], [5.968, 8.824, 12.91], [1.636, 7.568, 6.07], [7.923, 5.086, 12.485], [5.764, 4.244, 8.244], [7.37, 3.067, 9.887], [6.127, 2.474, 10.794], [8.265, 1.59, 6.18], [4.117, 8.255, 9.036], [1.046, 5.986, 11.024], [4.711, 3.077, 10.185], [7.862, 9.703, 9.836], [0.289, 7.352, 5.144], [3.415, 0.221, 6.005], [9.979, 5.581, 11.009], [2.794, 8.85, 9.804], [9.588, 9.929, 8.008], [2.362, 6.391, 17.891], [3.606, 8.563, 12.255], [8.222, 7.529, 11.384], [7.849, 1.303, 7.758], [10.303, 8.498, 8.058], [2.657, 5.803, 8.318], [1.537, 5.946, 9.475], [7.112, 9.356, 7.376], [8.732, 4.411, 6.171], [4.313, 8.902, 7.555], [8.168, 8.371, 5.143], [1.018, 1.726, 9.244], [1.531, 10.164, 11.805], [10.133, 8.212, 9.672], [4.19, 2.051, 7.694], [7.878, 3.098, 5.678], [2.405, 2.167, 19.759], [0.708, 9.378, 16.586], [0.811, 6.192, 20.078], [4.565, 8.182, 19.342], [0.76, 4.287, 23.856], [9.654, 5.945, 18.027], [4.261, 4.288, 23.856], [0.761, 9.536, 23.857], [9.513, 1.878, 21.847], [2.03, 4.351, 16.392], [6.114, 0.253, 18.438], [7.761, 9.535, 23.856], [5.987, 6.702, 19.497], [7.967, 9.928, 18.383], [2.056, 8.012, 16.617], [4.262, 9.536, 23.856], [2.77, 7.172, 19.755], [6.012, 9.853, 22.037], [6.01, 1.88, 21.847], [9.512, 9.853, 22.036], [2.161, 8.863, 18.791], [5.816, 5.539, 17.849], [0.77, 2.722, 15.773], [2.51, 8.386, 23.427], [4.258, 7.096, 23.794], [9.794, 1.492, 15.502], [9.512, 3.136, 23.429], [8.007, 10.071, 16.396], [4.262, 5.721, 22.326], [7.764, 4.286, 23.857], [7.764, 7.094, 23.797], [4.263, 1.846, 23.804], [9.314, 7.047, 19.62], [2.511, 4.605, 22.038], [4.48, 2.979, 15.98], [9.782, 8.929, 19.13], [9.512, 4.6, 22.034], [6.012, 3.136, 23.43], [9.512, 8.385, 23.428], [4.158, 0.965, 20.162], [0.762, 7.094, 23.801], [4.263, 0.474, 22.331], [2.506, 7.132, 21.843], [10.151, 3.512, 17.331], [0.762, 1.845, 23.802], [7.552, 2.123, 16.812], [4.165, 4.341, 17.385], [0.678, 10.229, 18.371], [2.513, 1.883, 21.849], [7.723, 1.285, 14.258], [9.443, 2.166, 19.773], [2.512, 3.138, 23.431], [7.881, 0.638, 20.22], [0.815, 0.787, 20.233], [0.889, 4.794, 18.304], [6.013, 4.603, 22.039], [6.012, 7.129, 21.845], [6.143, 1.871, 19.668], [7.743, 5.899, 20.241], [0.579, 3.359, 19.809], [7.783, 3.157, 19.396], [7.763, 0.471, 22.329], [0.761, 5.723, 22.327], [9.534, 0.883, 18.244], [4.225, 5.825, 20.222], [7.762, 1.844, 23.799], [0.763, 0.473, 22.33], [2.749, 3.912, 18.815], [7.764, 5.72, 22.327], [9.515, 7.128, 21.845], [6.012, 8.386, 23.427], [2.513, 9.857, 22.04], [1.815, 5.007, 12.073], [2.212, 7.364, 14.758], [1.861, 2.803, 12.384], [4.638, 0.937, 14.178], [3.801, 8.882, 16.387], [2.291, 1.846, 14.781], [0.411, 3.838, 14.184], [8.74, 3.201, 13.513], [7.437, 8.027, 18.849], [7.882, 4.17, 17.188], [4.454, 5.837, 15.066], [4.383, 7.933, 14.474], [5.879, 4.762, 13.587], [7.558, 4.295, 15.016], [6.274, 0.49, 12.917], [5.093, 3.05, 18.568], [4.099, 10.068, 18.288], [2.373, 5.263, 14.34], [2.271, 1.075, 18.062], [6.428, 2.884, 12.371]]}, "structure_after_r2SCAN": {"cell_angstrom": [10.5, 10.5, 29.0], "elements": "Si O Si O O O O O O Si O O O O Si Si O Si O Si O O O O Si O Si Si O O Si O O Si Si Si O O O Si O Si O O O Si Si Si Si O O O O O O O O O O O Si Si O O Si O O Si O O O O Hf O O O O O O O O O O O Hf Hf Hf O Hf O O O O O Hf Hf O O Hf O Hf O O O Hf O O O O Hf Hf O O Hf O O O O Hf Hf O O Hf Hf O O Hf O O Hf O O O Hf Hf O O O Hf O Hf O Hf O O O Gd O O O O Ho O Ho O Ho Gd O Ho O Ho Ho O O", "tags": "11101010110010101110000110000110000010011010110111100110111000100001110011112122211211121222111221212222121122212221211121121112211112211221222211111111111111111111", "positions_angstrom": [[5.208, 8.109, 11.778], [10.428, 0.843, 10.047], [2.318, 8.856, 11.348], [9.895, 1.526, 6.071], [6.022, 0.913, 10.908], [2.95, 8.216, 5.349], [5.21, 6.644, 12.491], [3.954, 6.67, 8.774], [9.488, 9.784, 11.878], [0.092, 0.443, 11.612], [7.539, 0.433, 5.303], [5.524, 9.154, 5.274], [1.367, 7.569, 11.611], [8.316, 4.594, 7.715], [8.942, 8.829, 10.67], [4.426, 3.384, 8.597], [3.792, 3.709, 13.557], [7.248, 4.371, 8.898], [1.94, 2.442, 10.327], [0.412, 2.685, 6.614], [1.203, 8.597, 7.26], [1.874, 0.763, 8.238], [1.94, 2.366, 6.198], [7.514, 5.628, 9.893], [8.428, 5.973, 11.189], [10.326, 4.081, 6.049], [7.068, 9.426, 5.744], [8.041, 10.284, 8.344], [0.317, 2.795, 8.243], [5.326, 8.325, 10.176], [3.918, 2.521, 14.747], [9.375, 7.399, 7.294], [2.1, 6.208, 6.843], [9.219, 7.242, 5.677], [4.06, 9.236, 6.004], [2.875, 1.327, 7.048], [10.464, 1.78, 12.502], [3.12, 4.274, 8.268], [8.546, 5.795, 5.352], [8.367, 1.439, 15.757], [6.036, 8.997, 12.875], [1.636, 7.568, 6.07], [7.992, 5.152, 12.489], [5.764, 4.244, 8.244], [7.363, 3.06, 9.866], [6.123, 2.496, 10.788], [8.265, 1.59, 6.18], [4.136, 8.256, 9.033], [1.079, 6.08, 10.984], [4.7, 3.077, 10.183], [7.874, 9.748, 9.853], [0.289, 7.352, 5.144], [3.415, 0.221, 6.005], [10.019, 5.654, 11.025], [2.829, 8.882, 9.802], [9.588, 9.929, 8.008], [3.096, 6.7, 17.693], [3.676, 8.677, 12.247], [8.228, 7.579, 11.386], [7.849, 1.303, 7.758], [10.303, 8.498, 8.058], [2.657, 5.803, 8.318], [1.51, 6.015, 9.429], [7.112, 9.356, 7.376], [8.732, 4.411, 6.171], [4.313, 8.902, 7.555], [8.168, 8.371, 5.143], [1.026, 1.733, 9.238], [1.577, 10.233, 11.802], [10.137, 8.238, 9.683], [4.19, 2.051, 7.694], [7.878, 3.098, 5.678], [2.98, 2.617, 19.492], [1.136, 9.807, 16.415], [1.439, 6.638, 19.877], [5.114, 8.665, 19.124], [1.383, 4.838, 23.562], [10.678, 6.838, 17.647], [4.884, 4.839, 23.562], [1.384, 10.088, 23.562], [10.136, 2.429, 21.553], [2.092, 4.802, 16.209], [6.599, 0.509, 18.353], [8.384, 10.086, 23.562], [6.605, 7.251, 19.253], [8.536, 10.421, 18.228], [2.319, 8.299, 16.503], [4.885, 10.087, 23.562], [3.4, 7.594, 19.506], [6.635, 10.404, 21.742], [6.632, 2.431, 21.553], [10.135, 10.404, 21.742], [2.632, 9.205, 18.552], [6.363, 6.203, 17.577], [0.859, 3.181, 15.807], [3.133, 8.937, 23.133], [4.881, 7.647, 23.5], [9.782, 2.151, 15.32], [10.135, 3.687, 23.135], [8.452, 10.402, 16.251], [4.885, 6.272, 22.032], [8.386, 4.838, 23.563], [8.387, 7.645, 23.503], [4.886, 2.397, 23.509], [9.953, 7.607, 19.34], [3.134, 5.156, 21.744], [4.666, 3.307, 15.937], [10.329, 9.514, 19.051], [10.135, 5.151, 21.74], [6.635, 3.687, 23.136], [10.135, 8.936, 23.134], [4.777, 1.578, 19.833], [1.384, 7.645, 23.506], [4.886, 1.025, 22.037], [3.128, 7.683, 21.549], [10.371, 4.026, 17.474], [1.385, 2.396, 23.508], [7.809, 2.301, 17.016], [4.674, 4.968, 17.111], [1.248, 10.688, 18.173], [3.136, 2.434, 21.554], [7.678, 1.591, 14.297], [10.046, 2.733, 19.43], [3.134, 3.689, 23.137], [8.488, 1.197, 19.91], [1.393, 1.293, 19.97], [1.441, 5.275, 18.158], [6.636, 5.154, 21.744], [6.635, 7.68, 21.55], [6.726, 2.335, 19.283], [8.396, 6.411, 19.914], [1.233, 3.844, 19.634], [8.34, 3.672, 19.324], [8.386, 1.022, 22.035], [1.384, 6.274, 22.033], [10.175, 1.382, 17.918], [4.877, 6.297, 19.961], [8.384, 2.395, 23.504], [1.386, 1.024, 22.036], [3.356, 4.296, 18.484], [8.387, 6.271, 22.033], [10.138, 7.68, 21.551], [6.634, 8.937, 23.132], [3.136, 10.408, 21.745], [1.92, 5.1, 11.967], [2.519, 7.576, 14.678], [1.954, 2.901, 12.357], [4.634, 1.208, 14.193], [4.103, 9.124, 16.239], [2.338, 2.152, 14.959], [0.559, 4.129, 14.091], [8.931, 3.364, 13.524], [8.082, 8.51, 18.601], [7.973, 4.481, 17.211], [4.672, 5.953, 15.217], [4.666, 8.014, 14.486], [6.003, 4.804, 13.615], [7.71, 4.411, 15.049], [6.273, 0.669, 12.996], [5.966, 3.779, 18.166], [4.602, 10.444, 17.991], [2.476, 5.511, 14.161], [2.869, 1.438, 17.858], [6.403, 2.971, 12.338]]}, "notes_on_the_results": {"known_limit": "Where our DFT code holds a lanthanide's 4f shell in the core, it uses pslibrary's PAW files with an added f projector. That projector was set by agreement with VASP, so a repeat in VASP isn't wholly independent. "}, "run_times": ["melt and quench of 2 cells with the learned potential PET-MAD, 64 runs (164 atoms): 2,476 to 5,236 s each on 4 vCPUs (AMD EPYC, Intel Xeon).", "r²SCAN relaxation in VASP, 128 runs (164 atoms): 1,748 to 6,874 s each on 16 vCPUs (AMD EPYC, Intel Xeon).", "HSE06 single point in VASP, 4 runs (164 atoms): 1,313 to 2,103 s each on 16 vCPUs (AMD EPYC, Intel Xeon)."]}